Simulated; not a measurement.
{"formula": "V4InC2As", "space_group": "P-6m2", "property": "relaxed structure and formation energy", "method": {"name": "r²SCAN", "program": "dft", "known_error": "On magnetic metals in our tests, it missed measured formation enthalpies by 0.08 eV per atom and volumes by 2% on average. Its competing phases and elements may have used any of our builds. Put on one zero, their energies agreed within 0.13 meV per atom in nine of ten, but about one magnetic run in fifty ended in another state."}, "notes": ["A learned potential took the relaxation's first steps, and DFT finished it. No distortion of lower symmetry was looked for, except any that an order of spins or orbitals brings, so the crystal may be unstable against one.", "The hull is built from a list of measured and predicted phases of these elements, in the same method. Most of those were relaxed by a learned potential and then loosely by DFT, which in a few left the potential's cell as it was.", "In our tests the cohesive energies of 22 transition metals missed by 0.4 eV per atom on average, and a compound carries its elements' errors in proportion.", "The states at the Fermi level are averaged over about 0.1 eV.", "A label such as V1 counts that element's sites, in the structure's order.", "Our list of phases has no other structure of this formula, so none was compared."], "caution": "Some of these results are doubtful; see the notes after them.", "structure": {"cell": {"a": 3.065, "c": 12.353}, "sites": [["V", "2g", 0, 0, 0.3558], ["V", "2h", "1/3", "2/3", 0.1879], ["In", "1a", 0, 0, 0], ["C", "2i", "2/3", "1/3", 0.2681], ["As", "1d", "1/3", "2/3", 0.5]], "relaxed_in": "r²SCAN", "before_relaxation": {"source": "a calculated one from the Open Quantum Materials Database", "space_group": "P-6m2", "cell": {"a": 3.057, "c": 12.507}, "sites": [["V", "2g", 0, 0, 0.3549], ["V", "2h", "1/3", "2/3", 0.1867], ["In", "1a", 0, 0, 0], ["C", "2i", "2/3", "1/3", 0.2675], ["As", "1d", "1/3", "2/3", 0.5]]}}, "values": {"formation_energy_eV_per_atom": -0.533, "energy_above_hull_meV_per_atom": 27, "cohesive_energy_eV_per_atom": 5.43, "band_gap_eV": 0.0, "states_at_fermi_level_per_eV_per_atom": 0.52, "unenhanced_sommerfeld_coefficient_mJ_per_K2_per_mol_of_atoms": 1.23, "density_g_per_cm3": 6.9, "volume_Å3_per_atom": 12.56, "magnetic_order": "antiferromagnetic", "kind_of_order_is_decided_in_this_method": false, "net_moment_μB_per_formula_unit": 0.0, "dimensions_of_bonding": 3, "is_polar": false, "nearest_neighbours_Å": {"V–C": 2.03, "V–As": 2.51, "V–In": 2.92}, "neighbours": {"V1": "3 C at 2.08 Å, 3 As at 2.51 Å and 9 V (3 at 2.73 and 6 at 3.06 Å) [VC₃As₃ octahedron, angles 75 to 95°]", "V2": "3 C at 2.03 Å, 9 V (3 at 2.73 and 6 at 3.06 Å) and 3 In at 2.92 Å", "In": "6 V at 2.92 Å and 6 In at 3.06 Å [anticuboctahedron]", "C": "6 V (3 at 2.03 and 3 at 2.08 Å)", "As": "6 V at 2.51 Å"}, "lowest_mixture_of_other_formulas": [{"formula": "V6C5", "space_group": "P3_112", "share_of_atoms": 0.55, "formation_energy_eV_per_atom": -0.662, "structure_is_from": "the Materials Project"}, {"formula": "V4As3", "space_group": "C2/m", "share_of_atoms": 0.245, "formation_energy_eV_per_atom": -0.629, "structure_is_from": "the Materials Project"}, {"formula": "In", "share_of_atoms": 0.125}, {"formula": "V3As", "space_group": "Pm-3n", "share_of_atoms": 0.08, "formation_energy_eV_per_atom": -0.527, "structure_is_from": "the Materials Project"}], "energy_above_that_mixture_meV_per_atom": 27}, "notes_on_the_results": {"notes": ["Through its 3 C and 3 As, V1 shares a face with 1 V, edges with 9 V, and corners with 9 V (V–C/As–V 139 to 178°). Through its 3 C, V2 shares edges with 3 V, and corners with 9 V (V–C–V 98 to 178°). That count leaves out In.", "The formation energy is relative to bcc V, tetragonal In, graphite and black As (not its usual form).", "The magnetic order is undecided, since the lowest states are too close to rank with confidence. DFT often gives a metal weak moments that the real one lacks, so this one's may not be real."]}, "run_times": {"relaxation_and_ground_state": ["The learned potential PET-OMat, first guess at the structure, which DFT may not use (8 atoms): 8 s on 4 vCPUs (AMD EPYC).", "r²SCAN single point, 10 runs: from 10 s (8 atoms, 432 k-points, light settings) to 67 s (16 atoms, 288 k-points, spin-polarised, light settings) on 4 vCPUs (Intel Xeon), summing to 3.7 min.", "r²SCAN single point, 4 runs (spin-polarised): from 14 s (8 atoms, 1,024 k-points) to 34 s (16 atoms, 288 k-points, light settings) on 16 vCPUs (Intel Xeon), summing to 83 s.", "r²SCAN relaxation, 2 runs (8 atoms, 432 k-points, 5 steps): 15 to 21 s each on 4 vCPUs (Intel Xeon).", "r²SCAN relaxation (8 atoms, 1,024 k-points, spin-polarised, 5 steps): 31 s on 16 vCPUs (Intel Xeon).", "r²SCAN single point with band energies (8 atoms, 1,024 k-points, bands at 282 k-points, spin-polarised): 13 s on 16 vCPUs (AMD EPYC).", "Together these used 52 vCPU-minutes."]}}